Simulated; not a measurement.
{"series": "Selective deposition: AlCl₃ [aluminium trichloride], with no inhibitor, on two surfaces. The first is each member in turn, and the second is amorphous SiO₂ with 4.1 OH per nm²", "what_changes": "the first surface", "about": "These values are gathered from the members' own records, and the series may have further members that aren't given here. A pair of members is compared in the methods that have both. The methods disagree on it if two put it in opposite orders, each by more than any stated margin, and it's otherwise too close to tell if one is within that margin. Signs are counted likewise. A percentage is null where the mean size is within the margin. Agreement between methods doesn't show that they're right.", "quantities": [{"quantity": "log₁₀ of the precursor's uptake on the first surface over that on the second, at 250 °C", "methods_and_checks": ["Plane-wave PAW DFT, on periodic slabs. Learned potentials quenched any glass and proposed the poses and paths, and r²SCAN+rVV10 refined the lowest, so it gives the structures, bond lengths and charges. The other functionals' energies are single points on those structures, with hybrids only where the slab has a gap. A lower pose or path may exist, and only a few sorts of first reaction were searched. Rates are by transition-state theory, with the precursor at 10 Pa, and some vibrations only estimated. They can't exceed the collisions, so methods that reach that limit agree whatever their barriers. The precursor's uptake is how often an empty site gains it for at least a second. Where the bound molecule stays that long, every collision is assumed to count, less any that a calculated saddle before that state turns back. Otherwise it's the collisions times the chance of its likeliest reaction that leaves its central atom there. It has a range where a product can fall back or carry that atom off, or where the whole molecule, if it ignored its neighbours, would fill most sites but leaves within a second, as the further step that uses that state up takes a second or no time. Where r²SCAN+rVV10 has a by-product leave within that second, its calculated exit is the further step, and gives no range. A method that gives a member such a range has no value for it, so the tallies leave it out, and can overstate the agreement. An H that splits off on a metal is assumed not to return. rev-vdW-DF2 and optB88-vdW are close kin, so their agreement shows little. A star marks what is bound to the surface, and ·H a molecule or ligand that has taken up a hydrogen. This method's transition states missed our check against measurements: r²SCAN+rVV10 put 18 of 19, mostly of small molecules on silicon and metals, lower against the gas than experiments do, and was off by 0.38 eV on average (76% of their mean size, or 3.7 decades in a rate at 250 °C), and rev-vdW-DF2 by 0.30 eV (59%). A second check judged r²SCAN+rVV10's mean errors by pass marks that we fixed beforehand. Its measurements are mostly of small molecules, and its desorptions mostly of weakly bound ones, near 200 K. The 55 free-energy barriers to desorption from metals were 22% off, mostly too high, which passes, but is no better than guessing one value for all (rev-vdW-DF2 was 30% off, mostly too low, and misses). Without Au and Ag r²SCAN+rVV10's error is 32%, which would miss. The 31 on bare oxides and graphite were 18% off, which passes (rev-vdW-DF2 was 29% off, and misses). The 20 prefactors of desorption were 1.5 decades off, mostly too high, which only just passes, but is no better than guessing one value for all. The 16 free-energy barriers to a first reaction on metals were 26% off, mostly too low, which misses (rev-vdW-DF2 was 26% off, mostly too low, and misses). The 14 free-energy barriers to a layer's decomposition on metals were 51% off, mostly too high, which misses, and is no better than guessing one value for all (rev-vdW-DF2 was 50% off, and misses). The worst was four times too high, in a perfect layer that left its fragments no free site, and 3 more layers gave no value. The 10 chances that a precursor reacts at a collision were 4.2 decades off, too high in 8, which misses, and is no better than guessing one value for all (rev-vdW-DF2 was 4.0 decades off, too high in 8, and misses). About half of those references are our estimates from the dose that saturates a face, whereas the calculation is for its best site. The 12 chances that H₂ or CH₄ reacts at a collision with a metal were 1.6 decades off, too high in 12, which passes (rev-vdW-DF2 was 1.0 decades off, too high in 10, and passes). The 43 full layers' densities were 27% off, which misses. On metals the outcome was right for 42 of 43 molecules that react on heating, and 18 of 27 that leave whole, which misses. Another 5 of its slowest cases hadn't ended. No rate was checked for a precursor of Mo, Ru or Hf, on a native oxide, or for any precursor on a layer. Such calculations failed our test of whether they predict a measured selectivity. A kinetic rule, which we fixed beforehand, turned their energies into a call of growth on one surface, on the other, or with no selectivity. It was right for 22 of 50 published cases (44%), where always saying “no selectivity” is right for 25. Of the 25 selective cases it got 6 and had 3 backwards, and it called 9 of the other 25 selective. Where all the functionals agreed it was right for 19 of 38. On 24 further cases it got 11, as does that same guess. This tests the slabs, the energies and that rule together, and says nothing of any one energy's accuracy. The simpler comparisons of rates that are given here weren't tested themselves, and neither they nor the methods' agreement should be read as a forecast of whether or where a film grows. Each surface is one small, ideal patch, which is taken to stay as it is. A rate is that of the most reactive site that was found, however scarce, so a face with few such sites can seem as reactive as one with many. Steps, grain boundaries, dirt, later reactions, the precursor's decomposition in the gas and the growth of nuclei are left out, so a ratio of first steps' rates isn't a film's selectivity."], "members": [{"member": "bare Cu(111)", "note": "By r²SCAN+rVV10, on Cu(111) the precursor is taken up by reacting (AlCl₃ → AlCl₂* + Cl*), at about 10^3 s⁻¹, or at about 10^4 s⁻¹ if the whole molecule, which fills most sites but leaves within a second, is used up at once. On Cu(111) that uptake is an empty site's, but most sites hold the whole molecule, and so react at about 10^0 s⁻¹. On SiO₂ the precursor binds by 1.9 eV and stays, and is assumed to be taken up at every collision, which is an upper limit, as any barrier on its way in is left out. Its calculated uptake is left undecided between the two by all 3 methods. It's over 1 s⁻¹ on both by r²SCAN+rVV10."}, {"member": "bare Mo(110)", "note": "By r²SCAN+rVV10, on Mo(110) the precursor binds by 2.9 eV and stays, and is assumed to be taken up at every collision, which is an upper limit, as any barrier on its way in is left out. On SiO₂ the precursor binds by 1.9 eV and stays, and is assumed to be taken up at every collision, which is an upper limit, as any barrier on its way in is left out. Its calculated uptake is within tenfold on the two by all 3 methods. It's over 1 s⁻¹ on both by all 3 methods.", "r²SCAN+rVV10": 0.0, "rev-vdW-DF2": 0.0, "optB88-vdW": 0.0}, {"member": "bare Ru(0001)", "note": "By r²SCAN+rVV10, on Ru(0001) the precursor binds by 2.6 eV and stays, and is assumed to be taken up at every collision, which is an upper limit, as any barrier on its way in is left out. On SiO₂ the precursor binds by 1.9 eV and stays, and is assumed to be taken up at every collision, which is an upper limit, as any barrier on its way in is left out. Its calculated uptake is within tenfold on the two by all 3 methods. It's over 1 s⁻¹ on both by all 3 methods.", "r²SCAN+rVV10": 0.0, "rev-vdW-DF2": 0.0, "optB88-vdW": 0.0}, {"member": "bare W(110)", "note": "By r²SCAN+rVV10, on W(110) the precursor binds by 2.7 eV and stays, and is assumed to be taken up at every collision, which is an upper limit, as any barrier on its way in is left out. On SiO₂ the precursor binds by 1.9 eV and stays, and is assumed to be taken up at every collision, which is an upper limit, as any barrier on its way in is left out. Its calculated uptake is within tenfold on the two by all 3 methods. It's over 1 s⁻¹ on both by all 3 methods.", "r²SCAN+rVV10": 0.0, "rev-vdW-DF2": 0.0, "optB88-vdW": 0.0}], "agreement": {"margin": 1.0, "all methods": {"on_each_member's_sign": {"agree": 0, "disagree": 0, "too_close_to_tell": 3}, "on_each_pair's_order": {"agree": 0, "disagree": 0, "too_close_to_tell": 3}}, "rev-vdW-DF2 against r²SCAN+rVV10": {"on_each_member's_sign": {"agree": 0, "disagree": 0, "too_close_to_tell": 3}, "on_each_pair's_order": {"agree": 0, "disagree": 0, "too_close_to_tell": 3}, "mean_difference": 0.0, "mean_absolute_difference_as_percent_of_the_mean_size": null, "mean_absolute_difference_in_changes_between_members_as_percent_of_their_mean_size": null}, "optB88-vdW against r²SCAN+rVV10": {"on_each_member's_sign": {"agree": 0, "disagree": 0, "too_close_to_tell": 3}, "on_each_pair's_order": {"agree": 0, "disagree": 0, "too_close_to_tell": 3}, "mean_difference": 0.0, "mean_absolute_difference_as_percent_of_the_mean_size": null, "mean_absolute_difference_in_changes_between_members_as_percent_of_their_mean_size": null}}}, {"quantity": "the precursor's binding energy on the first clean surface less that on the second, in eV, which is negative where the first binds it more strongly", "methods_and_checks": ["Plane-wave PAW DFT, on periodic slabs. Learned potentials quenched any glass and proposed the poses and paths, and r²SCAN+rVV10 refined the lowest, so it gives the structures, bond lengths and charges. The other functionals' energies are single points on those structures, with hybrids only where the slab has a gap. A lower pose or path may exist, and only a few sorts of first reaction were searched. This method's transition states missed our check against measurements: r²SCAN+rVV10 put 18 of 19, mostly of small molecules on silicon and metals, lower against the gas than experiments do, and was off by 0.38 eV on average (76% of their mean size, or 3.7 decades in a rate at 250 °C), and rev-vdW-DF2 by 0.30 eV (59%). A second check judged r²SCAN+rVV10's mean errors by pass marks that we fixed beforehand. Its measurements are mostly of small molecules, and its desorptions mostly of weakly bound ones, near 200 K. The 55 free-energy barriers to desorption from metals were 22% off, mostly too high, which passes, but is no better than guessing one value for all (rev-vdW-DF2 was 30% off, mostly too low, and misses). Without Au and Ag r²SCAN+rVV10's error is 32%, which would miss. The 31 on bare oxides and graphite were 18% off, which passes (rev-vdW-DF2 was 29% off, and misses). The 20 prefactors of desorption were 1.5 decades off, mostly too high, which only just passes, but is no better than guessing one value for all. The 16 free-energy barriers to a first reaction on metals were 26% off, mostly too low, which misses (rev-vdW-DF2 was 26% off, mostly too low, and misses). The 14 free-energy barriers to a layer's decomposition on metals were 51% off, mostly too high, which misses, and is no better than guessing one value for all (rev-vdW-DF2 was 50% off, and misses). The worst was four times too high, in a perfect layer that left its fragments no free site, and 3 more layers gave no value. The 10 chances that a precursor reacts at a collision were 4.2 decades off, too high in 8, which misses, and is no better than guessing one value for all (rev-vdW-DF2 was 4.0 decades off, too high in 8, and misses). About half of those references are our estimates from the dose that saturates a face, whereas the calculation is for its best site. The 12 chances that H₂ or CH₄ reacts at a collision with a metal were 1.6 decades off, too high in 12, which passes (rev-vdW-DF2 was 1.0 decades off, too high in 10, and passes). The 43 full layers' densities were 27% off, which misses. On metals the outcome was right for 42 of 43 molecules that react on heating, and 18 of 27 that leave whole, which misses. Another 5 of its slowest cases hadn't ended. No rate was checked for a precursor of Mo, Ru or Hf, on a native oxide, or for any precursor on a layer. These are calculated steps on ideal slabs, and no forecast of whether or where a film grows, even where the methods agree. A rule that we built on such steps called 22 of 50 published cases of selective deposition rightly (44%), where always saying “no selectivity” gets 25."], "members": [{"member": "bare Cu(111)", "r²SCAN+rVV10": 0.26, "rev-vdW-DF2": 0.44, "optB88-vdW": 0.54}, {"member": "bare Mo(110)", "r²SCAN+rVV10": -1.01, "rev-vdW-DF2": -0.99, "optB88-vdW": -0.81}, {"member": "bare Ru(0001)", "r²SCAN+rVV10": -0.77, "rev-vdW-DF2": -0.61, "optB88-vdW": -0.44}, {"member": "bare W(110)", "r²SCAN+rVV10": -0.84, "rev-vdW-DF2": -0.76, "optB88-vdW": -0.58}], "agreement": {"margin": 0.05, "all methods": {"on_each_member's_sign": {"agree": 4, "disagree": 0}, "on_each_pair's_order": {"agree": 6, "disagree": 0}}, "rev-vdW-DF2 against r²SCAN+rVV10": {"on_each_member's_sign": {"agree": 4, "disagree": 0}, "on_each_pair's_order": {"agree": 6, "disagree": 0}, "mean_difference": 0.11, "mean_absolute_difference_as_percent_of_the_mean_size": 15.3, "mean_absolute_difference_in_changes_between_members_as_percent_of_their_mean_size": 14.4}, "optB88-vdW against r²SCAN+rVV10": {"on_each_member's_sign": {"agree": 4, "disagree": 0}, "on_each_pair's_order": {"agree": 6, "disagree": 0}, "mean_difference": 0.268, "mean_absolute_difference_as_percent_of_the_mean_size": 37.2, "mean_absolute_difference_in_changes_between_members_as_percent_of_their_mean_size": 10.6}}}]}